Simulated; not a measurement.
{"material": "amorphous Al₀.₉Ga₀.₁O₁.₅ on InAlAs₂", "family": "amorphous insulators on silicon, germanium and other cubic channels", "design": {"channel": "InAlAs2", "host": "Al", "guest": "Ga", "share": 0.1, "nitrogen": 0}, "what": "one cell of amorphous Al₀.₉Ga₀.₁O₁.₅", "formula": "Al45Ga5O75", "method": "Quenched from the melt with the learned potential PET-MAD, which also gave the vibrations, and relaxed with its cell in r²SCAN (our DFT code). The gap with vibrations is from one snapshot, so its difference from the gap at rest is noisy. A gap is at Γ. It passes over one filled level for every 20 anions, and up to as many empty ones that are spread over fewer than ten atoms. Our DFT code is version 0.2.0, and VASP is version 6.6.1, in our patched build r10. PET-MAD gives forces in two ways, as the gradient of its energy and by a quicker direct prediction, which needn't agree with it. This cell was quenched with the gradient, and the glasses in the method's own check against measurements with the direct forces. The optical permittivity is from r²SCAN in VASP.", "check_against_measurements": {"summary": "This method failed its check, against internal photoemission from one group on 12 channels and photoemission from seven groups on silicon. Between channels, a change in the insulator's conduction edge over the channel's valence edge was 0.68 eV off (root mean square), where 0.5 was allowed and predicting no change gives 0.70. A change of insulator was 0.69 eV off for electrons, against 0.64, and 0.87 for holes, against 0.92. Without silica, both were about twice as far off as predicting no change. Against internal photoemission, the conduction edges of insulators other than silica lay 0.5 eV too low on silicon, on average, and 0.5 eV too high on germanium. Barriers for holes were 0.7 eV too high on average, and Al₂O₃'s and HfO₂'s on silicon 0.9 to 2.3 eV too high. Nine of the alloy channels weren't compared, SiGe among them. The channel's gap, which the barrier for electrons subtracts, is unchecked, as are the density, the permittivity and the bonds.", "properties": {}}, "caveats": ["By our own rule, a cell is partly crystallised if its cations' strongest Bragg peak is over half a perfect crystal's. Glassy ones have 0.15 to 0.4 of it, and some lie between.", "The hybrid's gaps of these glasses can miss those of real films by about 2 eV either way. Silica's is 9.9 eV against a measured 8.9 (Afanas'ev and Stesmans, 2000)."], "quench_ps": 13.8, "partly_crystallised": false, "density_g_cm3": 3.157, "optical_permittivity_zz": 2.745, "gap_ev": {"r2scan": 3.841, "hse06": 4.972, "dielectric_dependent_pbe0": 6.88, "dielectric_dependent_pbe0_with_vibrations": 6.578}, "cations": {"Al": {"anions_around": 4.489, "median_bond_angstrom": 1.812}, "Ga": {"anions_around": 4.0, "median_bond_angstrom": 1.87}}, "largest_force_left_ev_angstrom": 0.044, "structure_from_learned_potential": {"lattice_angstrom": [[11.34, 0.0, 0.0], [0.0, 11.34, 0.0], [0.0, 0.0, 11.34]], "sites_fractional": [["Al", 0.4807, 0.6092, 0.718], ["O", 0.1483, 0.8516, 0.3945], ["O", 0.849, 0.6058, 0.61], ["O", 0.3452, 0.7216, 0.4712], ["Al", 0.3519, 0.0566, 0.5488], ["O", 0.7464, 0.72, 0.9426], ["O", 0.3262, 0.3912, 0.0197], ["Al", 0.6627, 0.6411, 0.0825], ["O", 0.1186, 0.2304, 0.857], ["Ga", 0.9282, 0.3422, 0.3909], ["Al", 0.0838, 0.7743, 0.2644], ["O", 0.5018, 0.343, 0.7706], ["O", 0.6721, 0.4656, 0.4936], ["Al", 0.1954, 0.3007, 0.9801], ["O", 0.1795, 0.8363, 0.7251], ["Al", 0.298, 0.0218, 0.9819], ["O", 0.2995, 0.175, 0.0093], ["O", 0.5044, 0.3811, 0.1802], ["O", 0.5405, 0.2276, 0.0504], ["O", 0.4936, 0.3006, 0.492], ["O", 0.9249, 0.2353, 0.2643], ["Al", 0.4881, 0.3176, 0.3328], ["O", 0.9721, 0.4909, 0.0438], ["Ga", 0.0889, 0.2273, 0.2444], ["O", 0.6714, 0.3593, 0.9121], ["Al", 0.7663, 0.9534, 0.7325], ["O", 0.8317, 0.2775, 0.4977], ["O", 0.8158, 0.0628, 0.6208], ["Al", 0.6279, 0.3652, 0.0646], ["O", 0.1764, 0.6434, 0.9786], ["Al", 0.0596, 0.0898, 0.6166], ["Al", 0.8473, 0.0205, 0.0197], ["O", 0.6023, 0.132, 0.8448], ["Al", 0.4913, 0.8922, 0.1407], ["Al", 0.6873, 0.8054, 0.4238], ["O", 0.0903, 0.3278, 0.3979], ["Al", 0.1795, 0.6952, 0.4593], ["Al", 0.2937, 0.708, 0.2058], ["O", 0.8039, 0.6247, 0.1513], ["O", 0.6279, 0.5455, 0.7497], ["Al", 0.5257, 0.8288, 0.6255], ["Al", 0.8464, 0.2206, 0.6496], ["Al", 0.3983, 0.2726, 0.0979], ["O", 0.1988, 0.0679, 0.549], ["O", 0.7949, 0.8998, 0.104], ["Al", 0.8943, 0.7207, 0.4886], ["O", 0.7399, 0.1125, 0.1065], ["Al", 0.6132, 0.1055, 0.9987], ["O", 0.4152, 0.7945, 0.2544], ["Al", 0.3333, 0.0701, 0.2546], ["O", 0.3587, 0.9863, 0.1237], ["O", 0.4245, 0.152, 0.6458], ["O", 0.727, 0.8272, 0.2802], ["O", 0.0581, 0.4516, 0.6482], ["Ga", 0.4955, 0.0518, 0.7561], ["O", 0.9441, 0.7431, 0.338], ["Al", 0.6791, 0.8563, 0.9845], ["O", 0.3853, 0.2166, 0.2534], ["Al", 0.4194, 0.3309, 0.6366], ["O", 0.5786, 0.685, 0.5977], ["O", 0.1781, 0.9266, 0.9515], ["O", 0.4246, 0.5022, 0.6138], ["Al", 0.6441, 0.27, 0.7918], ["O", 0.4342, 0.7565, 0.743], ["Al", 0.855, 0.7661, 0.2034], ["O", 0.3714, 0.9837, 0.8428], ["Al", 0.1106, 0.7946, 0.0258], ["Al", 0.8684, 0.4777, 0.1497], ["O", 0.1726, 0.0905, 0.288], ["O", 0.4238, 0.4831, 0.3546], ["O", 0.3574, 0.9997, 0.3968], ["O", 0.5608, 0.9625, 0.0044], ["O", 0.2526, 0.3267, 0.638], ["O", 0.3915, 0.9235, 0.615], ["O", 0.016, 0.2332, 0.6479], ["O", 0.3651, 0.5993, 0.1217], ["O", 0.746, 0.6656, 0.4391], ["O", 0.9988, 0.038, 0.4774], ["O", 0.8129, 0.8649, 0.497], ["O", 0.5587, 0.9904, 0.2383], ["O", 0.2003, 0.8142, 0.1529], ["Ga", 0.1589, 0.4035, 0.5235], ["Al", 0.9834, 0.1531, 0.8559], ["O", 0.1818, 0.6547, 0.3031], ["Al", 0.1253, 0.3395, 0.7422], ["Al", 0.7089, 0.9744, 0.2291], ["Al", 0.6945, 0.579, 0.6058], ["O", 0.7638, 0.9713, 0.8955], ["O", 0.1585, 0.4367, 0.874], ["O", 0.7605, 0.357, 0.1447], ["Al", 0.3244, 0.8634, 0.747], ["Al", 0.5602, 0.4676, 0.8674], ["O", 0.5901, 0.5177, 0.0223], ["O", 0.5796, 0.7711, 0.0804], ["O", 0.8398, 0.8201, 0.7301], ["O", 0.6901, 0.2666, 0.6468], ["O", 0.027, 0.0297, 0.7566], ["O", 0.9752, 0.0879, 0.9933], ["O", 0.0434, 0.6877, 0.5479], ["O", 0.8683, 0.4737, 0.3139], ["O", 0.6086, 0.5887, 0.2409], ["Al", 0.0865, 0.904, 0.8234], ["Al", 0.7685, 0.2155, 0.2379], ["O", 0.971, 0.6087, 0.8174], ["O", 0.2238, 0.5442, 0.495], ["Al", 0.9915, 0.5893, 0.6634], ["O", 0.8493, 0.2133, 0.8062], ["Al", 0.8449, 0.0152, 0.4717], ["O", 0.5529, 0.863, 0.4673], ["Al", 0.8745, 0.7349, 0.8518], ["Al", 0.4142, 0.8476, 0.3995], ["Al", 0.1393, 0.0025, 0.415], ["Al", 0.4712, 0.5279, 0.211], ["O", 0.9965, 0.8142, 0.9116], ["O", 0.7814, 0.065, 0.3352], ["O", 0.6498, 0.2727, 0.3377], ["O", 0.4214, 0.5533, 0.861], ["O", 0.609, 0.9375, 0.7041], ["Al", 0.3772, 0.562, 0.4805], ["O", 0.9944, 0.784, 0.1349], ["Al", 0.3115, 0.543, 0.9743], ["O", 0.1299, 0.3031, 0.1184], ["Al", 0.6635, 0.3086, 0.4972], ["Al", 0.0592, 0.5437, 0.9337], ["Ga", 0.7167, 0.5354, 0.3499]]}, "structure_after_r2scan": {"lattice_angstrom": [[11.307, 0.053, 0.104], [0.053, 11.49, -0.142], [0.104, -0.142, 11.188]], "sites_fractional": [["Al", 0.478, 0.6114, 0.7207], ["O", 0.1486, 0.8517, 0.3961], ["O", 0.8477, 0.6067, 0.6132], ["O", 0.3438, 0.7208, 0.4711], ["Al", 0.3507, 0.055, 0.5512], ["O", 0.7502, 0.7212, 0.9404], ["O", 0.3279, 0.3886, 0.019], ["Al", 0.6624, 0.6422, 0.0854], ["O", 0.121, 0.2305, 0.8556], ["Ga", 0.9275, 0.3435, 0.3914], ["Al", 0.0835, 0.7745, 0.265], ["O", 0.4906, 0.3468, 0.7725], ["O", 0.6736, 0.4667, 0.4936], ["Al", 0.1977, 0.3, 0.9793], ["O", 0.1777, 0.8368, 0.7206], ["Al", 0.2976, 0.0221, 0.9833], ["O", 0.3012, 0.1744, 0.0096], ["O", 0.5068, 0.3796, 0.1785], ["O", 0.5451, 0.2239, 0.0479], ["O", 0.4955, 0.3049, 0.4938], ["O", 0.9245, 0.2333, 0.2646], ["Al", 0.4906, 0.3198, 0.3332], ["O", 0.9728, 0.4883, 0.0399], ["Ga", 0.0901, 0.2255, 0.2438], ["O", 0.6655, 0.3602, 0.9065], ["Al", 0.7675, 0.9529, 0.7299], ["O", 0.8328, 0.2819, 0.5019], ["O", 0.8163, 0.065, 0.6239], ["Al", 0.6293, 0.3629, 0.062], ["O", 0.1755, 0.6414, 0.9777], ["Al", 0.0565, 0.0896, 0.6167], ["Al", 0.85, 0.0186, 0.0203], ["O", 0.6004, 0.1305, 0.8401], ["Al", 0.4903, 0.8929, 0.1409], ["Al", 0.6878, 0.8049, 0.424], ["O", 0.0906, 0.3296, 0.3936], ["Al", 0.1784, 0.6958, 0.4598], ["Al", 0.2942, 0.7083, 0.2052], ["O", 0.8041, 0.623, 0.1516], ["O", 0.6247, 0.546, 0.7503], ["Al", 0.5235, 0.8255, 0.6261], ["Al", 0.8455, 0.2228, 0.6552], ["Al", 0.4011, 0.271, 0.0963], ["O", 0.1977, 0.0667, 0.5512], ["O", 0.7955, 0.9004, 0.1027], ["Al", 0.8932, 0.7234, 0.4934], ["O", 0.7405, 0.1114, 0.1073], ["Al", 0.6183, 0.1004, 0.9938], ["O", 0.4133, 0.7964, 0.2531], ["Al", 0.3381, 0.0725, 0.2568], ["O", 0.3584, 0.9864, 0.1239], ["O", 0.4272, 0.1494, 0.6444], ["O", 0.7273, 0.8273, 0.2795], ["O", 0.0565, 0.4499, 0.6462], ["Ga", 0.495, 0.0483, 0.7522], ["O", 0.9437, 0.743, 0.3401], ["Al", 0.6814, 0.8556, 0.9852], ["O", 0.3879, 0.218, 0.2545], ["Al", 0.4155, 0.3372, 0.6349], ["O", 0.5762, 0.6828, 0.599], ["O", 0.1803, 0.9249, 0.9509], ["O", 0.4192, 0.5057, 0.6162], ["Al", 0.6259, 0.2695, 0.7898], ["O", 0.4303, 0.7579, 0.7455], ["Al", 0.8561, 0.7634, 0.2046], ["O", 0.3711, 0.9848, 0.8421], ["Al", 0.1125, 0.794, 0.0239], ["Al", 0.8687, 0.4754, 0.1478], ["O", 0.1757, 0.0917, 0.2885], ["O", 0.4256, 0.4814, 0.3552], ["O", 0.3567, 0.9988, 0.3972], ["O", 0.5622, 0.961, 0.0042], ["O", 0.2525, 0.3266, 0.6317], ["O", 0.3904, 0.9222, 0.6145], ["O", 0.0165, 0.2332, 0.6467], ["O", 0.3647, 0.5955, 0.1231], ["O", 0.7469, 0.6671, 0.4413], ["O", 0.9988, 0.0366, 0.4755], ["O", 0.8098, 0.8672, 0.4999], ["O", 0.5572, 0.9895, 0.2414], ["O", 0.2015, 0.8123, 0.1513], ["Ga", 0.161, 0.4055, 0.5192], ["Al", 0.9858, 0.1545, 0.8612], ["O", 0.1804, 0.6557, 0.3016], ["Al", 0.1227, 0.336, 0.7385], ["Al", 0.7083, 0.9737, 0.2315], ["Al", 0.6939, 0.58, 0.607], ["O", 0.7629, 0.9748, 0.8953], ["O", 0.1614, 0.4349, 0.8717], ["O", 0.7629, 0.3557, 0.1403], ["Al", 0.3211, 0.8648, 0.7479], ["Al", 0.5577, 0.4716, 0.8694], ["O", 0.5909, 0.5184, 0.0264], ["O", 0.5808, 0.7719, 0.0808], ["O", 0.8471, 0.8231, 0.7283], ["O", 0.6878, 0.2671, 0.6491], ["O", 0.0282, 0.0312, 0.7582], ["O", 0.978, 0.086, 0.9969], ["O", 0.0416, 0.6871, 0.5489], ["O", 0.8689, 0.4724, 0.3126], ["O", 0.6067, 0.5915, 0.2451], ["Al", 0.0853, 0.9063, 0.823], ["Al", 0.7701, 0.2162, 0.2344], ["O", 0.9738, 0.6105, 0.8172], ["O", 0.2223, 0.5455, 0.493], ["Al", 0.9912, 0.5872, 0.6612], ["O", 0.8549, 0.2164, 0.8124], ["Al", 0.8448, 0.0144, 0.4722], ["O", 0.5505, 0.8572, 0.4672], ["Al", 0.8786, 0.7372, 0.8491], ["Al", 0.4111, 0.8468, 0.4016], ["Al", 0.1422, 0.0021, 0.4137], ["Al", 0.4729, 0.5259, 0.2091], ["O", 0.9972, 0.8172, 0.9119], ["O", 0.7824, 0.0626, 0.337], ["O", 0.6524, 0.2735, 0.3367], ["O", 0.4207, 0.5575, 0.8651], ["O", 0.6105, 0.9325, 0.7023], ["Al", 0.376, 0.5637, 0.4814], ["O", 0.9948, 0.7836, 0.1349], ["Al", 0.3088, 0.5393, 0.9762], ["O", 0.1268, 0.3029, 0.1179], ["Al", 0.6653, 0.3114, 0.4986], ["Al", 0.0603, 0.5428, 0.9307], ["Ga", 0.7172, 0.5374, 0.3501]]}, "run_times": ["r²SCAN and HSE06 on the channel's crystal in our DFT code (8 atoms): 322 s on 16 vCPUs (Intel Xeon).", "melt and quench of the insulator on the channel with PET-MAD, 10 runs (270 atoms): 1,144 to 2,047 s each on 16 vCPUs (AMD EPYC).", "r²SCAN relaxation of the stack in our DFT code, 10 runs (270 atoms): 190 to 489 s each on 16 vCPUs (AMD EPYC, Intel Xeon).", "melt, quench and vibrations of the glass with PET-MAD, on its energy's gradient, 6 runs (125 atoms): 6,760 to 6,919 s each on 4 vCPUs (AMD EPYC).", "r²SCAN relaxation of the glass in our DFT code, 6 runs (125 atoms): 109 to 301 s each on 16 vCPUs (AMD EPYC).", "levels of the glass in our DFT code, once with HSE06 and twice with dielectric-dependent PBE0, 6 runs (125 atoms): 171 to 451 s each on 16 vCPUs (AMD EPYC, Intel Xeon)."]}